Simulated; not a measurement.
{"formula": "BaAg5Ga2", "space_group": "Immm", "property": "relaxed structure and formation energy", "method": {"name": "r²SCAN", "program": "dft", "known_error": "On alloys and other crystals with few anions or none in our tests, it missed measured formation enthalpies by 0.05 eV per atom and volumes by 1.5% on average. Its competing phases and elements may have used any of our builds. Put on one zero, their energies agreed within 0.13 meV per atom in nine of ten, but about one magnetic run in fifty ended in another state."}, "notes": ["A learned potential took the relaxation's first steps, and DFT finished it. No distortion of lower symmetry was looked for, except any that an order of spins or orbitals brings, so the crystal may be unstable against one.", "The hull is built from a list of measured and predicted phases of these elements, in the same method. Most of those were relaxed by a learned potential and then loosely by DFT, which in a few left the potential's cell as it was.", "In our tests the cohesive energies of 22 transition metals missed by 0.4 eV per atom on average, and a compound carries its elements' errors in proportion.", "The states at the Fermi level are averaged over about 0.1 eV.", "A label such as Ag1 counts that element's sites, in the structure's order.", "The formation energy is relative to bcc Ba, fcc Ag and α-Ga.", "Our list of phases has no other structure of this formula, so none was compared."], "values": {"formation_energy_eV_per_atom": -0.147, "energy_above_hull_meV_per_atom": 77, "cohesive_energy_eV_per_atom": 2.9, "band_gap_eV": 0.0, "states_at_fermi_level_per_eV_per_atom": 0.43, "unenhanced_sommerfeld_coefficient_mJ_per_K2_per_mol_of_atoms": 1.01, "density_g_per_cm3": 7.9, "volume_Å3_per_atom": 21.43, "magnetic_order": "none", "dimensions_of_bonding": 3, "is_polar": false, "nearest_neighbours_Å": {"Ag–Ga": 2.61, "Ba–Ga": 3.41}, "neighbours": {"Ba": "4 Ga at 3.41 Å and 14 Ag (8 at 3.57, 2 at 3.77 and 4 at 3.95 Å)", "Ag1": "2 Ga at 2.61 Å (180° apart), 8 Ag at 3.00 Å and 2 Ba at 3.77 Å [cuboctahedron]", "Ag2": "3 Ga (1 at 2.62 and 2 at 2.79 Å), 6 Ag at 2.78 to 3.21 Å and 3 Ba (2 at 3.57 and 1 at 3.95 Å)", "Ga": "7 Ag (1 at 2.61, 2 at 2.62 and 4 at 2.79 Å) and 2 Ba at 3.41 Å"}, "lowest_mixture_of_other_formulas": [{"formula": "BaAg13", "space_group": "Fm-3c", "share_of_atoms": 0.583, "formation_energy_eV_per_atom": -0.075, "structure_is_by_analogy": true}, {"formula": "BaAgGa3", "space_group": "Cmcm", "share_of_atoms": 0.417, "formation_energy_eV_per_atom": -0.433, "structure_is_by_analogy": true}], "energy_above_that_mixture_meV_per_atom": 77}, "structure": {"cell": {"a": 4.338, "b": 7.543, "c": 10.48}, "sites": [["Ba", "2a", 0, 0, 0], ["Ag", "2d", 0.5, 0, 0.5], ["Ag", "8l", 0, 0.1842, 0.3528], ["Ga", "4j", 0.5, 0, 0.2514]], "relaxed_in": "r²SCAN", "before_relaxation": {"source": "a calculated one from the Alexandria database", "space_group": "Immm", "cell": {"a": 4.399, "b": 7.647, "c": 10.503}, "sites": [["Ba", "2a", 0, 0, 0], ["Ag", "2d", 0.5, 0, 0.5], ["Ag", "8l", 0, 0.1849, 0.3528], ["Ga", "4j", 0.5, 0, 0.25]]}}, "notes_on_the_results": {"notes": ["No lower state came from starting with parallel spins."]}, "run_times": {"relaxation_and_ground_state": ["The learned potential PET-MAD, first guess at the structure, which DFT may not use (8 atoms): 16 s on 4 vCPUs (AMD EPYC).", "r²SCAN single point, 5 runs (8 atoms): from 16 s (192 k-points, light settings) to 37 s (540 k-points) on 4 vCPUs (Intel Xeon), summing to 2.1 min.", "r²SCAN relaxation, 2 runs (8 atoms): 14 s (540 k-points, 4 steps) and 19 s (288 k-points, 5 steps) on 16 vCPUs.", "r²SCAN single point with band energies (8 atoms, 288 k-points, bands at 228 k-points): 34 s on 16 vCPUs (Intel Xeon).", "Together these used 28 vCPU-minutes."]}}